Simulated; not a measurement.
{"formula": "Ge2OF2", "space_group": "C2/m", "property": "electronic permittivity and Born charges", "method": {"name": "HSE06 perturbation theory, with the ions held, on the structure from r²SCAN+rVV10", "program": "dft", "known_error": "In our tests of HSE06 on 19 crystals without moments, the electronic permittivity was typically 2% from the measured one, and at worst 35% too low."}, "notes": ["The indices and the reflectance, at normal incidence, hold well below the gap and above the vibrations, and the polarisability is by Clausius and Mossotti's relation. A single permittivity is a mean over directions, and the single index and the reflectance follow from the mean electronic permittivity. The principal indices are listed lowest first, and the birefringence is their spread.", "Tensors have x along a and y in the plane of a and b, and a Born tensor is that of the atom at its site's listed position, with a row for each direction of the field. An element's sites are numbered in the structure's order.", "The remaining notes are on the crystal's structure and ground state.", "The gap in r²SCAN+rVV10 is typically 20 to 30% too narrow, by our tests."], "caution": "Some of these results are doubtful; see the notes after them.", "values": {"electronic_permittivity": 3.57, "refractive_index": 1.89, "principal_refractive_indices": [1.846, 1.881, 1.94], "birefringence": 0.094, "reflectance_below_the_gap": 0.095, "electronic_polarisability_Å3_per_formula_unit": 8.69, "electronic_permittivity_tensor": [[3.48, 0, 0.15], [0, 3.54, 0], [0.15, 0, 3.69]], "born_charges_e": [{"site": "Ge1", "mean": 2.61, "tensor": [[2.65, 0, -0.52], [0, 2.71, 0], [-0.54, 0, 2.48]]}, {"site": "Ge2", "mean": 2.68, "tensor": [[2.77, 0, 0.28], [0, 2.5, 0], [0.44, 0, 2.76]]}, {"site": "O", "mean": -2.22, "tensor": [[-1.85, 0, -1.32], [0, -2.27, 0], [-1.78, 0, -2.54]]}, {"site": "F", "mean": -1.53, "tensor": [[-1.79, 0.46, 0.78], [0.59, -1.47, -0.44], [0.94, -0.52, -1.35]]}]}, "structure": {"cell": {"a": 8.697, "b": 7.783, "c": 4.743, "beta": 100.43}, "sites": [["Ge", "4g", 0, 0.1899, 0], ["Ge", "4i", 0.2772, 0, 0.5178], ["O", "4i", 0.1092, 0, 0.2015], ["F", "8j", 0.1729, 0.1713, 0.7011]], "relaxed_in": "r²SCAN+rVV10", "starting_structure": "a calculated one from the Alexandria database"}, "ground_state": {"method": "r²SCAN+rVV10", "program": "dft", "energy_above_hull_meV_per_atom": 71, "magnetic_order": "none"}, "notes_on_the_results": {"notes": ["The structure's stability wasn't tested in HSE06. In r²SCAN+rVV10 a vibration at Γ is imaginary, at 20i cm⁻¹."]}, "run_times": {"this_property": ["HSE06 single point (10 atoms, 16 k-points): 8 s on 16 vCPUs (AMD EPYC).", "HSE06 DFPT permittivity and Born charges with their ground state (10 atoms, 16 k-points, further k-points of its own for the field's response): 36 s on 16 vCPUs (AMD EPYC).", "Together these used 12 vCPU-minutes."]}}